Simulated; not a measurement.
{"film": "Al3Ta", "face": "Al₃Ta(110)", "precursor": "Ta((CH3)3CN)(N(CH3)2)3", "co_reactants": ["AlI3", "H2"], "about": "A calculated cycle of thermal atomic layer deposition (ALD), in growth on one face of the film itself, so it says nothing of nucleation on another material. Its values are calculated, and use a measurement only where they say so. The precursor and the process may never have been tried, and volatility wasn't calculated. * marks an adsorbed species, (g) a gas and (s) a solid. Formulas show which atoms are joined, and no multiple bonds.", "caveat": "In rev-vdW-DF2's tests of this slab with Cl, CO and an adatom, a finer k-mesh than the energies' moved an energy of adsorption by up to 0.01 eV (0.7%), a wider cell (where the site was the same) by 0.01 eV (0.6%), and more held layers by 0.04 eV (2.3%), where the percentages are of those energies' mean size.", "series": ["Thermal ALD on Al₃Ta(110) with AlI3 and then H2, in which the metal's precursor changes", "Thermal ALD on Al₃Ta(110) from Ta((CH3)3CN)(N(CH3)2)3, in which the co-reactant changes", "Thermal ALD from Ta((CH3)3CN)(N(CH3)2)3 and AlI3 and then H2, in which the film or its face changes"], "conditions": "Ta((CH3)3CN)(N(CH3)2)3 at 10 Pa for 2 s, then AlI3 at 100 Pa for 10 s, then H2 at 100 Pa for 10 s, each followed by 5 s in vacuum. Single AlI3 units are in equilibrium with larger molecules, which are taken to land as such units with no barrier.", "method": {"slab": "The slab was cut from the crystal at rev-vdW-DF2's lattice (a = 3.846, c = 8.550 Å), and is 8.1 Å thick, with its lowest 57% of atoms held and Al outermost. In rev-vdW-DF2 it had the lowest surface energy of 23 endings of 9 low-index faces that aren't polar, each in its smallest cell, at chemical potentials midway between those of the film's equilibria with its two neighbouring solids.", "dft": "Plane-wave PAW DFT in our DFT code. Each adsorbed fragment and each step was calculated alone on a slab about 11 to 14 Å wide. Learned potentials proposed poses and paths, and rev-vdW-DF2 gave the structures and the adsorbates' harmonic vibrations. r²SCAN+rVV10, optB88-vdW and RPBE are single points on those. optB88-vdW is close kin to rev-vdW-DF2, so their agreement shows little. RPBE has no dispersion, and can leave a molecule unbound on those structures, which acts as a false barrier to its landing, so its kinetics means little for bulky precursors.", "network": "The steps were listed by rule: the loss of each ligand, the scissions of small fragments, chosen transfers of H and of ligands, and the ways to volatile products. A step outside that list may be faster. A metal complex or silane that any of our cycles doses is taken only in the pose in which it lands, even where a step makes it on the face. Some have a form that is lower by 0.2 to about 2 eV, so such a step can be far too slow. A larger ligand breaks down only by the one or two routes that a rough search with the learned potential PET-MAD found easiest, and takes H in one order. That choice matters: for one Ru precursor, adding other cycles' carbon fragments cut the growth 7 to 600 times, and the precursor's own deposition thousands of times. The co-reactant by itself runs on all this cycle's steps, which depend on the precursor's ligands, so its own deposit, and whether growth counts as self-limited, can differ greatly between cycles on one face.", "rates": "Harmonic transition-state theory, on the adsorbates' own modes less a saddle's lowest, with those under 50 cm⁻¹ raised to that, and ideal gases with their full entropy. There's no tunnelling, and equivalent paths count once. Diffusion and a molecule's landing in its adsorbed state are assumed to have no barrier. An atom joins or leaves a solid, with no barrier, as a bare adatom. On a flat face a lone one usually lies well above the solid, so the last ligand may leave more easily at a real step or island. A metal atom can also do so with one of the face's O, as at a kink, and in a further run with one halogen. Either can give etching, which may or may not be real. Where DFT's layers of a compound film's own elements, or of Al or Zn, gather into islands, atoms also pass straight between those and the solids, which can speed etching as well as growth, though a step's values are a lone adatom's. Other atoms first have to leave theirs.", "simulation": "Our own mean-field rate equations, with 15 sites a nm² and nothing fitted to measurements, ran from the clean face for up to 100 cycles. Residues can go on building up for thousands, so even a growth that isn't marked as still changing may later fall, or stop. By-products never return, one with a metal, Si or B but no C or H leaves no faster than its vapour pressure in that functional allows (where it isn't also a reactant, and the calculated solids and 100 Pa of O2 can make it up; RPBE's is often many powers of ten above the others', and can give false etching), and the face keeps its structure. In a cycle, residues stay on top and block the face, and a solid that their chemical potentials favour is only noted. The precursor was also run by itself, on the steps that all its cycles on this face share, and once more with its metal's carbides, nitrides, oxides and phosphides free to grow and one atomic layer of the film within reach. Any carbon of its own can also become graphite, with no barrier, in a third such run, and in no other. In those three its own O, and its N except on a nitride, are crowded as its other fragments are. No other solid has a surface of its own, so the model can miss the growth of an oxide that ends a real window. The cycles ended sooner only where they repeated exactly, or were very slow to integrate. Any others are marked as still changing if their deposit varied by over 5% plus 0.005 atoms a nm² in the last 30, unless they swing. A swing's mean can depend on the time steps. The metal and each calculated compound of the film's two elements can grow, with no barrier to nucleation or to mixing, though a bare metal atom reaches a compound only through its pure solid, and one atomic layer of the earlier film can react in each cycle, or in the whole of a reactant's run by itself. Many windows rest on that depth. Bare foreign adatoms that are under 1e-20 a site name no solid, unless the face also holds islands of them, or bare carbon chains.", "crowding": "A fragment's binding weakens as in DFT's layers of it, or of one with the same two or more atoms other than H, and steeply beyond the densest, which a small cell can make too sharp for a large ligand. Any other, and NH3, is raised by the layer's spreading pressure times its van der Waals footprint, and if it's volatile by at most its binding. Any attraction in DFT's layers is left out, unless single atoms gather into islands. A gas with a calculated vapour pressure counts as volatile above 1e-4 Pa, a sharp switch that can itself start or stop the growth. Only this cycle's own layers lend their curves, so another cycle on this face may crowd the same fragment differently. A molecule that may lie on top of the layer takes almost no room, so one that evaporates slowly can pile up past a layer. A metal complex's saddle is raised as its reactants are, and any other by the mean of its two sides. There are no hydrogen bonds between unlike species, so NH3 and H2O are hindered too much. In 5678 of our rev-vdW-DF2 calculations of a fragment or a saddle in a layer of another, made after this rule was chosen, the mean rise was 0.52 eV, and 0.80 eV by this rule, whose mean error was 0.50 eV (77% of the rises' mean size). 40% of those layers were of O, CO, Cl or F, and 75% on pure metals. A full layer can jam, since a step's products need their whole size in it, which can give a false lack of growth. Growth can be very sensitive to those sizes: making one residue 7% smaller cut one cycle's a hundredfold, and giving fragments that differ only in H their own sizes, in place of one, moved some onsets by over 200 K, in several functionals alike. The model also assumes that H crowds only H, that bare metal atoms crowd only each other, that a co-reactant's own O, N, halogen, Si, B, Al or Zn species crowd only each other (but for O beside a halide or oxide precursor), and that all the rest crowd each other. In DFT's layers those groups do crowd each other. The assumption stands in for a real layer's defects and for reactions on top of it, so the groups' amounts can add up to more than a real face holds. One further run has a single group. Where a layer was calculated in two cells, and its lone fragment binds more strongly in the wider one than in the narrower, that gain is left out, as is any smaller repulsion."}, "checks_against_measurements": ["This model missed our pass mark against published processes (70% of each outcome right, and temperatures within 50 K, better than guessing their median and 75% in order). So did an earlier version, whose cases guided its changes. It ran at its own doses, on flat faces, and is fitted to no case, but wasn't built blind to any. Growth counted, self-limited or not, at any temperature that the paper tried, unless one foreign solid stayed favoured. The figures are rev-vdW-DF2's. Its new cases are too few for a pass. Of 6 processes that grew the metal, it grew it in 3, but all of those are just old cases with one more dose. In 6 that grew an oxide or a nitride, it grew no metal, but nothing else either. For 7 precursors, its temperatures of decomposition were a mean 219 K from the published ones (42% of the absolute temperature; +162 K with its sign), or 120 K (23%; +40 K) if their carbon can become graphite, against 85 K for guessing their median. Many of the published ones are only upper bounds, and one is disputed. On the old cases, which are no test of the changes, it grew the metal in 19 of the 24 that did (RPBE in 4, and rev-vdW-DF2 in 2 if every adsorbate crowds every other), and wrongly in 3 of the 11 that didn't. It was off by 78 K (16%; +58 K) in 18 lowest reported temperatures of growth, against 47 K for guessing, and by 267 K (50%; +255 K) in 8 of decomposition, or 126 K (24%; +37 K) with graphite, against 86 K. Temperatures outside 50 to 650 °C count as those ends, and without graphite 9 of the 15 precursors didn't decompose below 650 °C. Most of the processes that grew the metal burn the ligands of Ru, Rh or Ir, and none confirms the model's growth from a chloride, or of a silicide or an aluminide.", "Against the tabulated enthalpies of 26 whole reactions of 12 precursors (halides, carbonyls and RuO₄), for each molecule of precursor, the mean absolute error was 1.57 eV (47% of the mean size) in rev-vdW-DF2, 1.59 (47%) in r²SCAN+rVV10, 1.94 (57%) in optB88-vdW and 1.76 (52%) in RPBE. Every one was too far uphill in every method, so the methods' spread doesn't show this error. VASP repeated three of them in all but RPBE, and was a further 0.05 to 0.36 eV uphill (2% to 13% of the error). In rev-vdW-DF2, 93 differences between them of over 0.3 eV (5.1 on average) were 15% off, and 95% had the right sign. So rev-vdW-DF2 missed our pass mark (0.5 eV and 15%). For 3 that burn two precursors' ligands, the mean absolute error was 5.53 eV (8.9% of the mean size) in rev-vdW-DF2, 4.46 (7.1%) in r²SCAN+rVV10, 5.67 (9.1%) in optB88-vdW and 4.88 (7.8%) in RPBE. So rev-vdW-DF2 missed our pass mark (the same).", "Against 15 barriers of small molecules on Ru, Rh, Ir and NiAl, derived from measurements (three are those of functionals that match molecular beams, one of them RPBE), the mean absolute error was 0.41 eV (46% of the mean size) in rev-vdW-DF2, 0.50 (55%) in r²SCAN+rVV10, 0.35 (39%) in optB88-vdW and 0.16 (18%) in RPBE. On average rev-vdW-DF2 put the 7 from the gas 0.56 eV (77%) too low, the 5 splittings on the surface 0.29 eV (31%) too low and the 3 recombinations 0.28 eV (22%) too high. In rev-vdW-DF2, 29 differences between them of over 0.2 eV (0.87 on average) were 58% off, and 86% had the right sign. So rev-vdW-DF2 missed our pass mark (0.2 eV and 25%, with differences under 50% off and 85% right in sign). RPBE met it. Trends between faces are barely tested. No measured case had a halogen, a precursor or a large ligand, or was on Mo or a silicide.", "Against 9 binding energies of H, O and small molecules on Ru, Rh and Ir, derived from measurements, the mean absolute error was 0.33 eV (29% of the mean size) in rev-vdW-DF2, 0.49 (43%) in r²SCAN+rVV10, 0.33 (29%) in optB88-vdW and 0.29 (25%) in RPBE. In rev-vdW-DF2, all of them were too strong. RPBE's error is mostly that of NH₃ and two alkanes, which it binds too weakly or not at all. In rev-vdW-DF2, 7 differences between them of over 0.2 eV (0.61 on average) were 25% off, and 100% had the right sign. So rev-vdW-DF2 missed our pass mark (0.2 eV and 25%, with differences under 50% off and 85% right in sign). Trends between faces are barely tested. No measured case had a halogen, a precursor or a large ligand, or was on Mo or a compound."], "this_network": {"fragments": 99, "steps": {"with a saddle": 141, "with no saddle on their lowest proposed path": 4, "with an estimated top": 1}, "layers": 16}, "how_steps_are_given": "Each functional's list is the reaction energy and the barrier (electronic, in eV), and log10 of the rate constant per second at 200, 300 and 400 °C. All are for the bare face, and count from reactants that lie apart, so crowding changes them. A rate is the constant times each reactant's coverage, and a landing's is for one site at its dose's pressure. The bonds and the prefactor are rev-vdW-DF2's, and the prefactor goes with the electronic barrier at 300 °C. The lists of fastest steps rank only scissions, chosen transfers and desorption, and not additions or most other reverse steps, which may be faster.", "cycle": {"simulation": "rev-vdW-DF2's at 400 °C", "outcome": "self-limited growth, off the film's composition, with solid TaC favoured", "its last cycle's balance for each Ta atom, to two figures, without traces but with side reactions, which an endless supply of gas can make huge": "Ta((CH3)3CN)(N(CH3)2)3(g) + 2.2 AlI3(g) → 0.98 Ta(s) + 0.37 AlHI2(g) + 1.8 AlI(g) + 0.97 CH3C(CH2)CH3(g) + 3 CH3NCH2(g) + 0.054 HCN(g) + 0.77 H2(g) + 0.83 I2(g) + 0.49 N2(g) + 2.3 HI(g) + 0.11 I(g)", "route": "One closed route along that cycle's net flows, for one unit of Ta. Others run beside it, so its net reaction needn't be the balance. On balance this route takes up no AlI3 and H2.", "net": {"reaction": "Ta((CH3)3CN)(N(CH3)2)3(g) → Ta(s) + CH3C(CH2)CH3(g) + 3 CH3NCH2(g) + 2 H2(g) + 1/2 N2(g)", "electronic energy, and free energy at 200, 300 and 400 °C with each gas at 1 bar, in eV": {"rev-vdW-DF2": [5.7, 1.04, 0.22, -0.6], "r²SCAN+rVV10": [6.29, 1.64, 0.82, 0.0], "optB88-vdW": [5.82, 1.16, 0.34, -0.48], "RPBE": [4.52, -0.14, -0.96, -1.78]}, "agreement": "The functionals disagree on the sign at 300 °C, where they differ by up to 1.78 eV, or 304% of its mean size.", "by_other_methods": {"about": "Enthalpy at 298 K, partly from measurement. The gases and the solid's free atoms are in each method, in Gaussians, with rev-vdW-DF2's vibrations. The atoms condense by their elements' measured enthalpies of sublimation (CRC Handbook, 2000), and a compound forms from its elements in rev-vdW-DF2. It has no spin–orbit coupling, whose lowering of a heavy atom would put deposition further downhill. No rate or simulation uses it. Against the tabulated enthalpies of 12 reductions of gaseous halides and oxides by H₂, the mean absolute error was 0.46 eV (20% of the mean size) in ωB97M-V, 0.55 (23%) in ωB97M(2) and 0.35 (15%) in CCSD(T). So ωB97M-V missed our pass mark (0.5 eV and 15%). On the 26 reactions by which the slabs' methods were checked, the mean absolute error was 0.72 eV (21% of the mean size) in ωB97M-V, 0.85 (25%) in ωB97M(2) and 0.32 (9.4%) in CCSD(T). On the 3 that burn ligands, the mean absolute error was 1.68 eV (2.7% of the mean size) in ωB97M-V, 1.68 (2.7%) in ωB97M(2) and 0.32 (2.1%) in CCSD(T) (on the 1 that gave a value). No scored case had Rh or Ir.", "enthalpy_at_25_°C_eV": {"CCSD(T)": 5.05, "ωB97M-V": 4.71, "ωB97M(2)": 5.37}}}, "doses": [{"dose": "Ta((CH3)3CN)(N(CH3)2)3", "sum": "Ta((CH3)3CN)(N(CH3)2)3(g) → Ta(s) + CH3C(CH2)CH3(g) + 3 CH3NCH2(g) + 2 H2(g) + 1/2 N2(g)", "steps": [{"step": "Ta((CH3)3CN)(N(CH3)2)3(g) → Ta((CH3)3CN)(N(CH3)2)3*", "rev-vdW-DF2": [-2.58, 0.0, 3.6, 3.6, 3.5], "r²SCAN+rVV10": [-2.8, 0.0, 3.6, 3.6, 3.5], "optB88-vdW": [-2.7, 0.0, 3.6, 3.6, 3.5], "RPBE": [0.32, 0.32, -10.9, -10.1, -9.5]}, {"step": "Ta((CH3)3CN)(N(CH3)2)3* → Ta((CH3)3CN)(N(CH3)2)2* + N(CH3)2*", "rev-vdW-DF2": [-0.67, 0.63, 7.3, 8.5, 9.3], "r²SCAN+rVV10": [-0.63, 0.68, 6.8, 8.0, 8.9], "optB88-vdW": [-0.63, 0.63, 7.4, 8.5, 9.3], "RPBE": [-1.12, 0.45, 9.3, 10.1, 10.7], "bonds_at_the_saddle": "Ta–N 3.28 Å", "log10_prefactor": 14.0}, {"step": "Ta((CH3)3CN)(N(CH3)2)2* → Ta((CH3)3CN)(N(CH3)2)* + N(CH3)2*", "rev-vdW-DF2": [-0.33, 0.68, 6.2, 7.5, 8.3], "r²SCAN+rVV10": [-0.29, 0.75, 5.5, 6.8, 7.8], "optB88-vdW": [-0.33, 0.63, 6.7, 7.9, 8.6], "RPBE": [-0.49, 0.74, 5.5, 6.9, 7.8], "bonds_at_the_saddle": "Ta–N 3.29 Å", "log10_prefactor": 13.4}, {"step": "Ta((CH3)3CN)(N(CH3)2)* → Ta(N(CH3)2)* + (CH3)3CN*", "rev-vdW-DF2": [1.04, 1.75, -5.2, -2.0, 0.2], "r²SCAN+rVV10": [1.07, 1.89, -6.7, -3.3, -0.8], "optB88-vdW": [1.01, 1.72, -4.9, -1.8, 0.4], "RPBE": [0.87, 1.73, -5.0, -1.9, 0.4], "bonds_at_the_saddle": "Ta–N 3.40 Å", "log10_prefactor": 13.3}, {"step": "(CH3)3CN* → CH3C(CH2)(CH3)N* + H*", "rev-vdW-DF2": [0.88, 1.87, -5.8, -2.6, -0.4], "r²SCAN+rVV10": [1.02, 1.98, -6.9, -3.5, -1.1], "optB88-vdW": [0.87, 1.96, -6.7, -3.4, -1.0], "RPBE": [0.98, 2.02, -7.4, -3.9, -1.5], "bonds_at_the_saddle": "C–H 1.55 Å", "log10_prefactor": 13.9}, {"step": "CH3C(CH2)(CH3)N* → CH3C(CH2)CH3* + N*", "rev-vdW-DF2": [0.37, 0.74, 6.1, 7.4, 8.4], "r²SCAN+rVV10": [0.37, 0.79, 5.5, 7.0, 8.0], "optB88-vdW": [0.3, 0.69, 6.6, 7.8, 8.7], "RPBE": [0.03, 0.6, 7.5, 8.6, 9.4], "bonds_at_the_saddle": "C–N 2.31 Å", "log10_prefactor": 13.9}, {"step": "CH3C(CH2)CH3* → CH3C(CH2)CH3(g)", "rev-vdW-DF2": [0.55, 0.55, 10.7, 11.5, 12.1], "r²SCAN+rVV10": [0.59, 0.59, 10.3, 11.2, 11.8], "optB88-vdW": [0.6, 0.6, 10.1, 11.1, 11.7], "RPBE": [-0.1, 0.0, 13.0, 13.1, 13.1], "log10_prefactor": 16.4}, {"step": "Ta(N(CH3)2)* → Ta* + N(CH3)2*", "note": "Its lowest proposed path had no saddle. Any further barrier is the height of a pose on that path over the lowest one.", "rev-vdW-DF2": [0.35, 6.3, 7.4, 8.2], "r²SCAN+rVV10": [0.59, 0.75, 4.1, 5.5, 6.6], "optB88-vdW": [0.34, 6.4, 7.4, 8.2], "RPBE": [0.72, 1.01, 1.3, 3.2, 4.6], "log10_prefactor": 12.2}, {"step": "N(CH3)2* → CH3NCH2* + H*", "times": "3", "rev-vdW-DF2": [0.98, 1.4, 0.0, 2.3, 4.0], "r²SCAN+rVV10": [1.06, 1.51, -1.3, 1.3, 3.1], "optB88-vdW": [0.98, 1.36, 0.3, 2.6, 4.2], "RPBE": [1.18, 1.33, 0.6, 2.9, 4.5], "bonds_at_the_saddle": "C–H 1.99 Å", "log10_prefactor": 14.6}, {"step": "CH3NCH2* → CH3NCH2(g)", "times": "3", "rev-vdW-DF2": [1.58, 1.58, 1.8, 4.6, 6.5], "r²SCAN+rVV10": [1.65, 1.65, 1.0, 4.0, 6.0], "optB88-vdW": [1.6, 1.6, 1.6, 4.4, 6.4], "RPBE": [0.66, 0.66, 11.6, 12.7, 13.1], "log10_prefactor": 18.5}, {"step": "2 H* → H2*", "times": "2", "rev-vdW-DF2": [-0.18, 0.82, 4.8, 6.3, 7.4], "r²SCAN+rVV10": [-0.15, 0.85, 4.4, 6.0, 7.1], "optB88-vdW": [-0.17, 0.86, 4.4, 5.9, 7.1], "RPBE": [-0.28, 0.8, 5.0, 6.5, 7.5], "bonds_at_the_saddle": "H–H 1.22 Å", "log10_prefactor": 13.5}, {"step": "H2* → H2(g)", "times": "2", "rev-vdW-DF2": [0.06, 0.06, 11.6, 11.5, 11.5], "r²SCAN+rVV10": [0.05, 0.05, 11.6, 11.5, 11.5], "optB88-vdW": [0.07, 0.07, 11.5, 11.4, 11.4], "RPBE": [-0.01, 0.0, 12.3, 12.1, 12.0], "log10_prefactor": 12.0}, {"step": "2 N* → N2*", "times": "1/2", "rev-vdW-DF2": [1.59, 1.77, -5.4, -2.1, 0.2], "r²SCAN+rVV10": [1.7, 1.89, -6.6, -3.1, -0.7], "optB88-vdW": [1.74, 1.87, -6.4, -3.0, -0.6], "RPBE": [1.49, 1.69, -4.5, -1.4, 0.8], "bonds_at_the_saddle": "N–N 1.79 Å", "log10_prefactor": 13.5}, {"step": "N2* → N2(g)", "times": "1/2", "rev-vdW-DF2": [0.12, 0.12, 13.0, 13.1, 13.1], "r²SCAN+rVV10": [0.02, 0.02, 13.0, 13.1, 13.1], "optB88-vdW": [0.14, 0.14, 13.0, 13.1, 13.1], "RPBE": [-0.71, 0.0, 13.0, 13.1, 13.1], "log10_prefactor": 14.1}, {"step": "Ta* → Ta(s)", "reaction_energy_eV": {"rev-vdW-DF2": -2.2, "r²SCAN+rVV10": -2.41, "optB88-vdW": -2.14, "RPBE": -2.03}}]}]}, "competing_reactions": {"fastest_steps_of_each_reactant_and_ligand": {"Ta((CH3)3CN)(N(CH3)2)3*": [{"step": "Ta((CH3)3CN)(N(CH3)2)3* → Ta((CH3)3CN)(N(CH3)2)2* + N(CH3)2*", "values": "as above"}, {"step": "Ta((CH3)3CN)(N(CH3)2)3* + H* → Ta((CH3)3CN)(N(CH3)2)2* + HN(CH3)2*", "rev-vdW-DF2": [-0.64, 1.13, 3.0, 5.0, 6.5], "r²SCAN+rVV10": [-0.68, 1.23, 1.9, 4.1, 5.7], "optB88-vdW": [-0.53, 1.23, 2.0, 4.2, 5.7], "RPBE": [-1.23, 0.98, 4.6, 6.3, 7.6], "bonds_at_the_saddle": "Ta–N 3.77 Å, N–H 1.53 Å", "log10_prefactor": 14.9}, {"step": "Ta((CH3)3CN)(N(CH3)2)3* → Ta((CH3)3CN)(CH3NCH2)(N(CH3)2)2* + H*", "rev-vdW-DF2": [0.06, 1.22, 0.9, 3.0, 4.4], "r²SCAN+rVV10": [0.1, 1.35, -0.5, 1.8, 3.4], "optB88-vdW": [0.06, 1.22, 1.0, 3.0, 4.5], "RPBE": [0.14, 1.3, 0.1, 2.2, 3.8], "bonds_at_the_saddle": "C–H 2.02 Å", "log10_prefactor": 13.7}, {"step": "Ta((CH3)3CN)(N(CH3)2)3* → Ta((CH3)3CN)(N(CH3)2)3(g)", "rev-vdW-DF2": [2.58, 2.58, -3.4, 1.2, 4.4], "r²SCAN+rVV10": [2.8, 2.8, -5.8, -0.8, 2.7], "optB88-vdW": [2.7, 2.7, -4.6, 0.2, 3.5], "RPBE": [-0.32, 0.0, 13.0, 13.1, 13.1], "log10_prefactor": 23.9}], "AlI3*": [{"step": "AlI3* → AlI2* + I*", "rev-vdW-DF2": [0.26, 0.33, 8.7, 9.4, 9.8], "r²SCAN+rVV10": [0.28, 0.35, 8.5, 9.2, 9.6], "optB88-vdW": [0.24, 0.28, 9.3, 9.8, 10.2], "RPBE": [0.12, 0.24, 9.7, 10.2, 10.5], "bonds_at_the_saddle": "Al–I 4.80 Å", "log10_prefactor": 12.3}, {"step": "AlI3* → AlI3(g)", "rev-vdW-DF2": [2.66, 2.66, -10.4, -5.7, -2.4], "r²SCAN+rVV10": [2.75, 2.75, -11.3, -6.4, -3.0], "optB88-vdW": [2.6, 2.6, -9.8, -5.1, -1.9], "RPBE": [1.57, 1.57, 1.2, 3.9, 5.8], "log10_prefactor": 17.7}], "H2*": [{"step": "H2* → H2(g)", "values": "as above"}, {"step": "H2* → 2 H*", "rev-vdW-DF2": [0.18, 1.0, 0.3, 1.9, 3.0], "r²SCAN+rVV10": [0.15, 1.01, 0.1, 1.8, 3.0], "optB88-vdW": [0.17, 1.03, -0.1, 1.6, 2.8], "RPBE": [0.28, 1.08, -0.6, 1.2, 2.5], "bonds_at_the_saddle": "H–H 1.22 Å", "log10_prefactor": 10.7}], "(CH3)3CN*": [{"step": "(CH3)3CN* → CH3C(CH2)(CH3)N* + H*", "values": "as above"}], "N(CH3)2*": [{"step": "N(CH3)2* → CH3NCH2* + H*", "values": "as above"}]}, "the_precursor_alone": {"about": "One dose and purge of the precursor on the clean face at 400 °C, in rev-vdW-DF2's simulation.", "gases_given_off_less_taken_up_per_nm2": {"CH3NCH2(g)": 9.3, "H2(g)": 5.9, "Ta((CH3)3CN)(N(CH3)2)3(g)": -3.2, "CH3C(CH2)CH3(g)": 2.8, "HN(CH3)2(g)": 0.23, "HCN(g)": 0.13, "CH3(g)": 0.064}, "left_on_each_nm2": {"N*": 1.8, "NH*": 1.1, "(CH3)3CN*": 0.27, "Al*": 0.24, "CCC*": 0.077, "Ta(CH3C(CH2)(CH3)N)*": 0.066}, "one_of_its_routes": "1/5 Al3Ta(s) + Ta((CH3)3CN)(N(CH3)2)3(g) → 3/5 Ta2Al(s) + CH3C(CH2)CH3(g) + 3 CH3NCH2(g) + 2 H2(g) + N*", "steps": [{"step": "Ta((CH3)3CN)(N(CH3)2)3(g) → Ta((CH3)3CN)(N(CH3)2)3*", "values": "as above"}, {"step": "Ta((CH3)3CN)(N(CH3)2)3* → Ta((CH3)3CN)(N(CH3)2)2* + N(CH3)2*", "values": "as above"}, {"step": "Ta((CH3)3CN)(N(CH3)2)2* → Ta((CH3)3CN)(N(CH3)2)* + N(CH3)2*", "values": "as above"}, {"step": "Ta((CH3)3CN)(N(CH3)2)* → Ta(N(CH3)2)* + (CH3)3CN*", "values": "as above"}, {"step": "(CH3)3CN* → CH3C(CH2)(CH3)N* + H*", "values": "as above"}, {"step": "CH3C(CH2)(CH3)N* → CH3C(CH2)CH3* + N*", "values": "as above"}, {"step": "CH3C(CH2)CH3* → CH3C(CH2)CH3(g)", "values": "as above"}, {"step": "Ta(N(CH3)2)* → Ta* + N(CH3)2*", "values": "as above"}, {"step": "N(CH3)2* → CH3NCH2* + H*", "times": "3", "values": "as above"}, {"step": "CH3NCH2* → CH3NCH2(g)", "times": "3", "values": "as above"}, {"step": "2 H* → H2*", "times": "2", "values": "as above"}, {"step": "H2* → H2(g)", "times": "2", "values": "as above"}, {"step": "Ta* → Ta(s)", "values": "as above"}, {"step": "2/5 Al3Ta(s) → 1/5 Ta2Al(s) + Al*", "times": "1/2", "reaction_energy_eV": {"rev-vdW-DF2": 0.61, "r²SCAN+rVV10": 0.75, "optB88-vdW": 0.59}}, {"step": "2 Ta(s) + Al* → Ta2Al(s)", "times": "1/2", "reaction_energy_eV": {"rev-vdW-DF2": -0.96, "r²SCAN+rVV10": -1.23, "optB88-vdW": -0.92, "RPBE": -1.01}}]}, "by_thermodynamics": {"about": "Each reactant's most favourable overall reaction by itself or with the film, whatever its rate, among the calculated solids and this network's gases, by rev-vdW-DF2's free energy at 300 °C.", "Ta((CH3)3CN)(N(CH3)2)3": {"reaction": "48/13 Al3Ta(s) + Ta((CH3)3CN)(N(CH3)2)3(g) → 23/13 Al4C3(s) + 4 AlN(s) + 61/13 TaC(s) + 27/2 H2(g)", "electronic energy, and free energy at 200, 300 and 400 °C with each gas at 1 bar, in eV": {"rev-vdW-DF2": [-10.73, -20.19, -21.51, -22.87], "r²SCAN+rVV10": [-10.82, -20.27, -21.6, -22.96], "optB88-vdW": [-12.37, -21.82, -23.14, -24.5], "RPBE": [-5.32, -14.77, -16.09, -17.45]}, "agreement": "The functionals agree on the sign at 300 °C, where they differ by up to 7.05 eV, or 34% of its mean size."}, "AlI3": "none", "H2": "none"}, "decomposition_in_the_gas": {"method": "Single points in Gaussian bases in our DFT code, on PBE0-D3(BJ) structures, for the single steps that a search with the learned potential OrbMol-v2 found likeliest. Saddles have transition-state theory's rates, and bonds that break without one a ceiling, from rejoining at every collision. The rates are for 10 Pa of the vapour in 100 Pa of N2, and are forward ones alone, so less is lost where the products rejoin. Surfaces, chains and routes of several steps aren't counted, and can be far faster. Against 5 measured rates of silanes' and aluminium alkyls' eliminations at high pressure, the rates were off by a mean factor of 18.1 in ωB97M-V, 19.8 in PBE0-D3(BJ) and 86.0 in r²SCAN-D4. As free-energy barriers, in ωB97M-V, 8 differences between them of over 0.2 eV (0.68 on average) were 29% off, and 100% had the right sign. So ωB97M-V missed our pass mark (tenfold, with differences under 50% off and 85% right in sign). No transition metal's rate was checked, nor the slowing at low pressure. These rates aren't in the simulation.", "Ta((CH3)3CN)(N(CH3)2)3": {"fastest_at_400_°C": "Ta((CH3)3CN)(N(CH3)2)3 → Ta((CH3)3CN)(CH3NCH2)(N(CH3)2) + HN(CH3)2", "log10 of a ceiling on the calculated channels' forward rate per second at 200, 300 and 400 °C": {"ωB97M-V": [-7.6, -3.8, -0.8], "PBE0-D3(BJ)": [-8.4, -4.2, -0.8], "r²SCAN-D4": [-7.3, -3.5, -0.3], "ωB97M(2)": [-7.4, -3.7, -0.9]}}, "AlI3": {"fastest_at_400_°C": "AlI3 → AlI2 + I", "log10 of a ceiling on the calculated channels' forward rate per second at 200, 300 and 400 °C": {"ωB97M-V": [-21.0, -15.3, -11.3], "PBE0-D3(BJ)": [-20.9, -15.2, -11.2], "r²SCAN-D4": [-20.4, -14.8, -10.9], "ωB97M(2)": [-22.0, -16.1, -12.0], "CCSD(T)": [-21.9, -16.1, -12.0]}, "notes_on_the_results": {"doubts": ["The splitting of Al2I6 isn't counted as decomposition. In ωB97M-V, 14.1% of the formula units in 10 Pa are single AlI3 at 100 °C, and 100% at 400 °C. The total lacks their reactions with each other, and the oligomers' own channels."]}}, "H2": {"fastest_at_400_°C": "H2 → 2 H", "log10 of a ceiling on the calculated channels' forward rate per second at 200, 300 and 400 °C": {"ωB97M-V": [-39.8, -31.6, -25.8], "PBE0-D3(BJ)": [-38.0, -30.1, -24.5], "r²SCAN-D4": [-39.4, -31.3, -25.6], "ωB97M(2)": [-39.8, -31.6, -25.8], "CCSD(T)": [-40.2, -31.9, -26.1]}}}}, "simulated_growth": {"about": "Simulated every 25 °C. Growth is the metal's atoms a nm² in the last cycle, and counts from 0.15. It's unlimited, as in chemical vapour deposition, if it's over 30 or if a dose of the precursor by itself still deposits over a quarter as much after 200 to 1,900 s of it, on the shared steps, which lack any traps or routes that this cycle's add. That deposit may then still be changing, by tenfold or more. What one reactant deposits otherwise is named at about that share, and etching is a net loss of the metal. Such rates assume an endless supply of gas. Self-limited growth needn't be saturated, since the cycle may clear the residues that stop a reactant by itself. A window is where growth is self-limited, the metal's share of the deposit is within 9 at.% of the film's, the precursor doesn't go on depositing with its residues, and no foreign solid is named. One is named only if it's favoured at the end of every dose (in unlimited growth, of the precursor's), among the elements and the incomplete set of compounds, nearly all binary, that were calculated. The face also has to hold over one atom a nm² of each of its foreign elements, even if only in whole ligands, so a solid may be favoured within a window too. Of several, the one that gains most for each of its atoms is named, though another may be more stable. Wherever growth passed those tests as self-limited, up to five cycles were also run with the precursor's dose 100 times as long, and likewise with that of any co-reactant with Al or Zn. The precursor's part of a deposit is its metal, and that co-reactant's is all the rest. Unless that part was then under 4.5 atoms a nm², or under 7.5 times the usual growth, whole runs followed with the dose 10 and 100 times as long, and one that swings gives its mean. A rise from one length to the next is steep if each usual dose's length adds over 0.15 atoms a nm², and over a quarter of the usual growth. Growth doesn't count as self-limited where that part passes 45 atoms a nm² (80 for the precursor on a metal, with a co-reactant of Si or B, or with one of Al or Zn where the precursor alone deposits under 0.15) with or after a steep rise, even if it then levels off. Where the hundredfold dose gave under 45, but over 13.5 and over 22.5 times the usual growth, a dose 1,000 times as long was run too, which counts only if its own rise is steep. All those runs start from the clean face, which a longer dose can poison sooner, so a rise can be missed. The amounts are given up to 400 °C, and not for the further runs. All four functionals put every checked deposition from a halide, a carbonyl or RuO4 too far uphill, by about half of its enthalpy's mean size, so a lack of growth, or etching, may be false even where they agree.", "doubt": "Any metal from the precursor by itself grows at this compound face's rates, though it would soon cover the face, so such growth may be false. The precursor's carbon has no sink in the model's main runs, so any that stays shuts the face, and limits the growth by assumption. A lack of deposition by the precursor alone, or a window's upper end, is therefore no sign that it's stable. In the other limit, if its carbon can also become graphite with no barrier, which may be too easy, the precursor alone first goes on depositing at 350 °C in rev-vdW-DF2. Only bare C atoms and chains become graphite, so any other fragments can jam the face, and delay that by over 100 K. No calculated solid limits how fast AlHI2 can leave, so that volatility is assumed. Growth counts as self-limited at 400 to 525 °C in rev-vdW-DF2; 425 to 550 °C in optB88-vdW, though it's unlimited at a lower temperature. Only thresholds tell the two apart, so it may still rise in step with the dose. Near or below the simulated amounts of N*, DFT's layers rebuild the face or react, so their saturation is unsure, and a real face may go on reacting.", "rev-vdW-DF2": {"outcomes": {"50 °C": "no growth of Al3Ta, with solid AlN favoured", "75 to 150 °C": "no growth of Al3Ta, with solid TaC favoured", "175 °C": "no growth of Al3Ta, with solid AlN favoured", "200 to 325 °C": "no growth of Al3Ta, with solid TaC favoured", "350 °C": "unlimited growth, off the film's composition, with solid TaC favoured; the precursor by itself deposits more if its residues can form TaN", "375 °C": "unlimited growth, off the film's composition, with solid TaC favoured", "400 to 525 °C": "self-limited growth, off the film's composition, with solid TaC favoured", "550 to 575 °C": "unlimited growth, off the film's composition, with solid TaC favoured", "600 to 650 °C": "unlimited growth, off the film's composition, with solid TaC favoured; the precursor by itself deposits more if its residues can form TaN"}, "°C": [100, 150, 200, 250, 300, 350, 400], "Ta in a cycle": [0, 0, 0, 0, 0.28, 0.64], "Al in a cycle": [0, 0, -0.0069, -0.097, 0, 0.012, 0.0056], "Ta from the precursor alone, with no sink for its carbon": [0, 0, 0, 0, 0.028, 0.1, 0.086], "the same if its residues can form solids": [0, 0, 0, 0, 0.029, 0.021], "Ta from the precursor alone, if its residues can form solids, and its carbon graphite, with no barrier": [0, 0, 0, 0, 0.029, 3.1], "atoms a nm² in a cycle with longer doses of Ta((CH3)3CN)(N(CH3)2)3": {"400 °C, where a longer dose's amounts are still changing": {"times as long": [1, 10, 100], "Ta": [0.64, 0.44, 0.061], "Al": [0.0056, 0, 0]}}, "still_changing_in_the_last_cycle": "50, 275 to 300 and 375 to 475 °C", "where_the_film_loses_almost_only_Al,_which_can't_last": "200 to 250 °C", "earlier_cycles_that_did_grow_where_the_last_doesn't,_if_ten_or_more": {"325 °C": 39}, "C left in broken ligands by its first dose": [0, 0.01, 0.36, 0.022, 0.036], "at_325_°C_where_the_cycles_give_no_growth": {"most_limiting_step": "2 N* → N2*, in the dose and purge of Ta((CH3)3CN)(N(CH3)2)3. Its barrier on the bare face is 1.77 eV. Made ten times faster both ways, it raises the growth a few cycles later from 0.13 to 0.24, the most of 24 tried that pile up no residue. Over the last 20 of 200 more cycles the mean growth is 0.2 with that haste, and 0.12 without."}}, "r²SCAN+rVV10": {"outcomes": {"50 °C": "no growth of Al3Ta", "75 °C": "no growth of Al3Ta, with solid AlN favoured", "100 to 175 °C": "no growth of Al3Ta, with solid TaC favoured", "200 to 225 °C": "no growth of Al3Ta, with solid AlN favoured", "250 °C": "no growth of Al3Ta, with solid TaC favoured", "275 to 300 °C": "no growth of Al3Ta, with solid AlN favoured", "325 to 500 °C": "no growth of Al3Ta, with solid TaC favoured", "525 to 650 °C": "self-limited growth, off the film's composition, with solid TaC favoured"}, "°C": [100, 150, 200, 250, 300, 350, 400], "Ta in a cycle": [0, 0, 0, 0, 0.014, 0.032, 0.062], "Al in a cycle": [0, 0, 0, 0, -0.03, -0.0063, 0.046], "Ta from the precursor alone, with no sink for its carbon": [0, 0, 0, 0, 0, 0.028, 0.018], "Ta from the precursor alone, if its residues can form solids, and its carbon graphite, with no barrier": [0, 0, 0, 0, 0], "still_changing_in_the_last_cycle": "325 to 475 °C", "earlier_cycles_that_did_grow_where_the_last_doesn't,_if_ten_or_more": {"350 °C": 18, "375 °C": 20, "400 °C": 38}, "C left in broken ligands by its first dose": [0, 0, 0.05, 0.028, 0.018], "at_400_°C_where_the_cycles_give_no_growth": {"left_on_each_nm2": {"CCC*": 3.9, "I*": 2.6, "N*": 2.5, "NH*": 0.2}, "most_limiting_step": "None was confirmed. Making 2 N* → N2* ten times faster both ways raises the growth a few cycles later from 0.056 to 0.15, the most of 32 tried that pile up no residue, but that gain fades. Over the last 20 of 200 more cycles the mean growth is 0.005 with that haste, and 0.011 without. No other step was followed so long."}}, "optB88-vdW": {"outcomes": {"50 °C": "no growth of Al3Ta, with solid AlN favoured", "75 to 125 °C": "no growth of Al3Ta, with solid TaC favoured", "150 to 225 °C": "no growth of Al3Ta, with solid AlN favoured", "250 to 350 °C": "no growth of Al3Ta, with solid TaC favoured", "375 to 400 °C": "unlimited growth, off the film's composition, with solid TaC favoured; the precursor by itself deposits more if its residues can form TaN", "425 to 550 °C": "self-limited growth, off the film's composition, with solid TaC favoured", "575 °C": "growth, off the film's composition, with solid TaC favoured; the deposit rises steeply with a longer dose of Ta((CH3)3CN)(N(CH3)2)3, to several layers; the precursor by itself deposits more if its residues can form TaN", "600 to 650 °C": "unlimited growth, off the film's composition, with solid TaC favoured; the precursor by itself deposits more if its residues can form TaN"}, "°C": [100, 150, 200, 250, 300, 350, 400], "Ta in a cycle": [0, 0, 0, 0, 0.043, 0.41], "Al in a cycle": [0, 0, -0.029, -0.011, -0.014, 0, 0], "Ta from the precursor alone, with no sink for its carbon": [0, 0, 0, 0.007, 0.012, 0.028, 0.14], "the same if its residues can form solids": [0, 0, 0, 0.007, 0.014, 0.12, 0.36], "Ta from the precursor alone, if its residues can form solids, and its carbon graphite, with no barrier": [0, 0, 0, 0.007, 0.014, 0.14, 1.5], "still_changing_in_the_last_cycle": "225, 300 to 325 and 425 to 500 °C", "where_the_film_loses_almost_only_Al,_which_can't_last": "175 to 200 and 250 to 275 °C", "earlier_cycles_that_did_grow_where_the_last_doesn't,_if_ten_or_more": {"350 °C": 24}, "C left in broken ligands by its first dose": [0, 0.074, 0.24, 0.025, 0.085], "at_350_°C_where_the_cycles_give_no_growth": {"left_on_each_nm2": {"N*": 10, "I*": 4.1, "(CH3)3CN*": 0.12}, "most_limiting_step": "2 N* → N2*, in the dose and purge of Ta((CH3)3CN)(N(CH3)2)3. Its barrier on the bare face is 1.87 eV. Made ten times faster both ways, it raises the growth a few cycles later from 0.043 to 0.12, the most of 23 tried that pile up no residue. Over the last 20 of 200 more cycles the mean growth is 0.15 with that haste, and 0.041 without."}}, "RPBE": {"outcomes": {"50 to 450 °C": "no growth of Al3Ta", "475 to 525 °C": "etching", "550 to 650 °C": "etching; a dose converts or removes nearly all of the main solid within reach, so the amounts may depend on that assumed depth"}, "°C": [100, 150, 200, 250, 300, 350, 400], "Ta in a cycle": [0, 0, 0, 0, 0, 0, -0.018], "Al in a cycle": [0, 0, -0.038, -0.0066, -0.12, 0, -0.054], "Ta from the precursor alone, with no sink for its carbon": [0, 0, 0, 0, 0, 0, 0], "Ta from the precursor alone, if its residues can form solids, and its carbon graphite, with no barrier": [0, 0, 0, 0, 0, 0, 0], "still_changing_in_the_last_cycle": "225 °C", "where_the_film_loses_almost_only_Al,_which_can't_last": "175 to 200 and 250 to 300 °C", "C left in broken ligands by its first dose": [0, 0, 0, 0, 0, 0, 0], "at_400_°C_where_the_cycles_give_no_growth": {"left_on_each_nm2": {"I*": 3.3}}}, "rev-vdW-DF2, if every adsorbate crowds every other": {"50 to 100 °C": "no growth of Al3Ta", "125 to 325 °C": "no growth of Al3Ta, with solid TaC favoured", "350 °C": "self-limited growth, off the film's composition, with solid TaC favoured; the precursor by itself deposits more if its residues can form TaN", "375 °C": "unlimited growth, off the film's composition, with solid TaC favoured; the precursor by itself deposits more if its residues can form TaN", "400 to 450 °C": "self-limited growth, off the film's composition, with solid TaC favoured", "475 to 550 °C": "unlimited growth, off the film's composition, with solid TaC favoured", "575 to 650 °C": "unlimited growth, off the film's composition, with solid TaC favoured; the precursor by itself deposits more if its residues can form TaN"}, "rev-vdW-DF2, if a metal atom can join or leave the film with one halogen, as at a kink": {"50 °C": "no growth of Al3Ta, with solid AlN favoured", "75 to 150 °C": "no growth of Al3Ta, with solid TaC favoured", "175 °C": "no growth of Al3Ta, with solid AlN favoured", "200 to 325 °C": "no growth of Al3Ta, with solid TaC favoured", "350 °C": "unlimited growth, off the film's composition, with solid TaC favoured; the precursor by itself deposits more if its residues can form TaN", "375 °C": "unlimited growth, off the film's composition, with solid TaC favoured", "400 °C": "self-limited growth, off the film's composition, with solid TaC favoured", "425 °C": "no growth of Al3Ta, with solid TaC favoured", "450 °C": "etching, with solid TaC favoured", "475 to 500 °C": "etching, with solid TaC favoured; a dose converts or removes nearly all of the main solid within reach, so the amounts may depend on that assumed depth", "525 °C": "etching, with solid TaC favoured; a dose converts or removes nearly all of the main solid within reach, so the amounts may depend on that assumed depth; the precursor by itself deposits more if its residues can form TaN", "550 to 575 °C": "etching, with solid TaC favoured; a dose converts or removes nearly all of the main solid within reach, so the amounts may depend on that assumed depth", "600 to 650 °C": "unlimited growth, off the film's composition, with solid TaC favoured; the precursor by itself deposits more if its residues can form TaN"}}, "one_simulated_cycle": {"about": "Cycle 100 of rev-vdW-DF2's simulation at 400 °C, on each nm². Only the largest amounts are given.", "doses": [{"dose": "Ta((CH3)3CN)(N(CH3)2)3", "gases_given_off_less_taken_up": {"CH3NCH2(g)": 1.9, "HI(g)": 0.96, "H2(g)": 0.76, "Ta((CH3)3CN)(N(CH3)2)3(g)": -0.64, "CH3C(CH2)CH3(g)": 0.57, "N2(g)": 0.093, "HCN(g)": 0.032}, "left_after_its_purge": {"N*": 3.0, "CCC*": 3.0, "I*": 2.2, "NH*": 0.22, "(CH3)3CN*": 0.051}, "change_in_solids": {"Ta(s)": 0.64}}, {"dose": "AlI3", "gases_given_off_less_taken_up": {"AlI3(g)": -1.5, "AlI(g)": 1.2, "I2(g)": 0.53, "AlHI2(g)": 0.24, "N2(g)": 0.12, "I(g)": 0.073, "HI(g)": 0.054}, "left_after_its_purge": {"I*": 3.8, "N*": 3.0, "CCC*": 3.0}, "change_in_solids": {"Ta(s)": -0.14, "Ta2Al(s)": 0.071}}, {"dose": "H2", "gases_given_off_less_taken_up": {"HI(g)": 0.46, "H2(g)": -0.26, "N2(g)": 0.099, "AlI3(g)": 0.051, "AlI(g)": 0.017, "CH3C(CH2)CH3(g)": 0.0059}, "left_after_its_purge": {"I*": 3.2, "CCC*": 3.0, "N*": 2.8, "NH*": 0.063}, "change_in_solids": {"Ta(s)": 0.14, "Ta2Al(s)": -0.064}}], "atoms_still_piling_up_in_each_cycle": {"C": 0.048}}, "simulated_window_up_to_400_°C": {"rev-vdW-DF2": "none", "r²SCAN+rVV10": "none", "optB88-vdW": "none", "RPBE": "none", "agreement": "No functional has one.", "rev-vdW-DF2, if every adsorbate crowds every other": "none", "rev-vdW-DF2, if a metal atom can join or leave the film with one halogen, as at a kink": "none", "self-limited growth, without the window's other conditions": {"rev-vdW-DF2": "400 °C", "r²SCAN+rVV10": "none", "optB88-vdW": "none", "RPBE": "none"}}}